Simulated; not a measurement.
{"step": "CH3C(CH)CC(CH2)CH3* + O* → CH3C(CH)CC(CH)CH3* + OH*", "face": "Ru(10-11)", "about": "Part of a network of reactions for the thermal atomic layer deposition of Ru on itself. The slab was cut from the crystal at rev-vdW-DF2's lattice (a = 2.711, c = 4.276 Å), and is 6.5 Å thick, with its lowest 50% of atoms held. In rev-vdW-DF2 its surface energy is 10% above that of the lowest face that was tried, (0001). In rev-vdW-DF2's tests of this slab with Cl, CO and an adatom, a finer k-mesh than the energies' moved an energy of adsorption by up to 0.02 eV (1.0%), a wider cell (where the site was the same) by 0.008 eV (0.4%), and more held layers by 0.09 eV (4.8%), where the percentages are of those energies' mean size.", "method": "Plane-wave PAW DFT in our DFT code. rev-vdW-DF2 made the structures and vibrations, from starts that learned potentials proposed, and r²SCAN+rVV10, optB88-vdW and RPBE are single points on those structures. optB88-vdW is close kin to rev-vdW-DF2, so their agreement shows little, and RPBE has no dispersion, so it binds large fragments too weakly. A star marks what is adsorbed. Each fragment is alone in its cell on a clean face, where a film that grows is crowded and rough. Energies are electronic, with no zero-point energy unless they say so. The slab is Ru56, with its lowest 28 atoms held, in a cell of 0.93 nm² by 25 Å, with a dipole correction. Its k-mesh is 2×2 shifted for structures and 3×3 for energies, which are extrapolated from a Gaussian smearing of 0.2 eV. Each energy had a search for lower electronic states. rev-vdW-DF2's also tested for a magnet, and the other methods have spin only where it found one. Wavenumbers are with the slab held still, so by the reduced mass the stretch of a bond to one of its atoms is too low, by up to about half where that atom is much the lighter. Reactants and products are each at their lowest found, and apart, from runs that aren't among those timed here. Atoms count as bonded within 1.22 times the sum of their covalent radii plus 0.1 Å, and hollows of different stacking aren't told apart.", "search": "The learned potential PET-MAD began 18 scans and 40 guesses with the bonds half made, and refined the lowest, which it also tried at 24 other places. Another learned potential climbed from 32 copies of the lowest tops. DFT tried 4 of the lowest paths, and a lower one may exist. Moves between sites and conformers are taken to be faster than the step. One calculator jumped between all these structures, which is the likely cause of any warning on its trajectory's energy.", "known_errors": ["Against 15 barriers of small molecules on Ru, Rh, Ir and NiAl, derived from measurements (three are those of functionals that match molecular beams, one of them RPBE), the mean absolute error was 0.41 eV (46% of the mean size) in rev-vdW-DF2, 0.50 (55%) in r²SCAN+rVV10, 0.35 (39%) in optB88-vdW and 0.16 (18%) in RPBE. On average rev-vdW-DF2 put the 7 from the gas 0.56 eV (77%) too low, the 5 splittings on the surface 0.29 eV (31%) too low and the 3 recombinations 0.28 eV (22%) too high. In rev-vdW-DF2, 29 differences between them of over 0.2 eV (0.87 on average) were 58% off, and 86% had the right sign. So rev-vdW-DF2 missed our pass mark (0.2 eV and 25%, with differences under 50% off and 85% right in sign). RPBE met it. Trends between faces are barely tested. No measured case had a halogen, a precursor or a large ligand, or was on Mo or a silicide.", "A random 162 steps were searched again on PET-MAD alone, about three times as hard and from another seed. In rev-vdW-DF2 its top was over 0.1 eV lower (about 14% of a typical barrier) in 24, and that much higher in 11. Only 10 of the lower ones were converged saddles that lead to the products, and those were at most 0.5 eV lower.", "As a test of the program alone, VASP made r²SCAN+rVV10 single points on the same structures for 1099 steps of smaller fragments without spin. Its barriers differed from our DFT code's by a mean 0.004 eV (0.6% of their mean size), and by at most 0.03."], "outcome": "The top is a saddle that was converged on DFT's forces, with a negative curvature along its mode. DFT relaxations from its two sides gave the structures before and after it. Those could stop at 0.05 eV/Å, so either may be a shelf and no true minimum.", "top_above_the_reactants_eV": {"rev-vdW-DF2": 1.45, "r²SCAN+rVV10": 1.62, "optB88-vdW": 1.39, "RPBE": 1.47, "range": "0.23 eV, 16% of their mean size (0.23 eV without RPBE)"}, "reaction_energy_eV": {"rev-vdW-DF2": 0.17, "r²SCAN+rVV10": 0.12, "optB88-vdW": 0.18, "RPBE": 0.19, "range": "0.07 eV, 42% of their mean size (0.06 eV without RPBE)", "signs": "agree"}, "rates": {"about": "By transition-state theory, at kT/h over the highest in free energy of the top and the two sides, with no tunnelling, diffusion or count of equivalent paths. Where two fragments meet, a constant is per site, and is to be multiplied by both coverages. The adsorbate's atoms vibrate harmonically on a rigid slab, with imaginary modes and those under 50 cm⁻¹ raised to that, which understates the entropy of what is loosely bound.", "°C": [200, 300, 400], "forward": {"rev-vdW-DF2_zero_point_change_to_the_top_eV": -0.13, "rev-vdW-DF2_prefactor_over_the_top_at_300_°C_per_s": "1.8e+13", "log10_rate_constant_per_s": {"rev-vdW-DF2": [-0.9, 1.6, 3.4], "r²SCAN+rVV10": [-2.7, 0.2, 2.2], "optB88-vdW": [-0.3, 2.1, 3.8], "RPBE": [-1.2, 1.4, 3.2], "range": [2.4, 1.9, 1.6], "range_without_RPBE": [2.4, 1.9, 1.6]}}, "backward": {"rev-vdW-DF2_zero_point_change_to_the_top_eV": -0.13, "rev-vdW-DF2_prefactor_over_the_top_at_300_°C_per_s": "7.8e+12", "log10_rate_constant_per_s": {"rev-vdW-DF2": [0.6, 2.7, 4.3], "r²SCAN+rVV10": [-1.7, 0.9, 2.7], "optB88-vdW": [1.3, 3.3, 4.8], "RPBE": [0.6, 2.8, 4.3], "range": [3.0, 2.4, 2.1], "range_without_RPBE": [3.0, 2.4, 2.1]}}}, "in_rev-vdW-DF2": {"apart": {"CH3C(CH)CC(CH2)CH3*": "C to 3 Ru (×2); C to 1 Ru (×2); C to 2 Ru; H to 1 Ru", "O*": "O to 3 Ru", "CH3C(CH)CC(CH)CH3*": "C to 3 Ru (×3); C to 1 Ru (×2)", "OH*": "O to 3 Ru"}, "along_the_path": {"before": {"eV_against_the_top_on_the_structures_mesh": -1.17, "parting_C10–H11_Å": 1.11, "forming_H11–O17_Å": 2.34, "bonded": "C to 2 Ru (×2); C to 1 Ru (×2); O to 3 Ru"}, "top": {"eV_against_the_top_on_the_structures_mesh": 0.0, "parting_C10–H11_Å": 1.56, "forming_H11–O17_Å": 1.29, "bonded": "C to 2 Ru (×3); C to 1 Ru; H to 1 Ru; O to 3 Ru"}, "after": {"eV_against_the_top_on_the_structures_mesh": -0.64, "parting_C10–H11_Å": 2.74, "forming_H11–O17_Å": 0.98, "bonded": "C to 2 Ru (×3); C to 1 Ru; O to 2 Ru"}}, "at_the_top": {"bonds_to_the_slab_Å": {"C1–Ru(s)": [2.06, 2.11], "C8–Ru(s)": [2.06, 2.18], "C9–Ru(s)": [2.21], "C10–Ru(s)": [2.16, 2.21], "H11–Ru(s)": [1.87], "O17–Ru(s)": [2.07, 2.14, 2.17]}, "own_bonds_Å": {"C1–C3": 1.43, "C3–C4": 1.51, "C3–C8": 1.44, "C8–C9": 1.48, "C9–C10": 1.44, "C9–C13": 1.51}, "bader_charge_e": -1.5, "bader_charges_e": {"C1": -0.35, "C3": -0.04, "C4": 0.02, "C8": -0.28, "C9": -0.07, "C10": -0.39, "C13": 0.02, "O17": -0.93}, "work_function_eV": {"clean": 5.2, "with_it": 4.34}, "d_band_centre_of_the_bonded_atoms_when_clean_eV": -1.38, "largest_move_of_a_slab_atom_Å": 0.13, "wavenumbers_cm-1": "1606i 79 114 132 145 177 212 228 244 264 289 319 336 346 413 443 470 530 560 590 615 712 774 808 872 958 972 979 986 1001 1060 1105 1218 1238 1273 1324 1341 1344 1416 1424 1428 1431 1438 2914 2929 2956 2981 2995 2996 3019 3030", "structure_Å": "C1 0.00 0.00 1.59; H2 -0.82 -0.03 2.32; C3 1.24 -0.57 2.02; C4 1.26 -1.39 3.29; H5 1.39 -0.73 4.16; H6 2.08 -2.12 3.28; H7 0.31 -1.93 3.42; C8 2.49 -0.24 1.39; C9 3.81 -0.35 2.05; C10 4.70 -1.45 1.78; H11 4.09 -2.88 1.80; H12 5.60 -1.50 2.41; C13 4.11 0.59 3.19; H14 3.72 1.59 2.98; H15 3.63 0.22 4.12; H16 5.19 0.66 3.38; O17 3.74 -4.06 1.40; Ru(s) -0.20 1.39 0.08; Ru(s) -0.22 -1.43 0.05; Ru(s) 2.47 1.27 -0.19; Ru(s) 2.44 -1.36 -0.33; Ru(s) 4.79 -0.04 0.09; Ru(s) 4.74 -2.74 0.05; Ru(s) 2.49 -4.09 -0.26; Ru(s) 4.70 -5.46 0.06"}}, "run_times": ["a search for a fragment's poses with the learned potential PET-MAD (72 atoms): 440 s on 16 vCPUs (AMD EPYC).", "a search for a step's saddles with the learned potential PET-MAD (73 atoms): 1,140 s on 16 vCPUs (AMD EPYC).", "rev-vdW-DF2 search for a saddle and its ends in our DFT code, with the learned potential PET-MAD choosing the steps, 2 runs (73 atoms): 430 to 928 s each on 16 vCPUs (AMD EPYC, Intel Xeon).", "rev-vdW-DF2 relaxation of a slab in our DFT code (56 atoms): 27 s on 16 vCPUs (AMD EPYC).", "rev-vdW-DF2 single point on a slab in our DFT code, with a search for lower electronic states, 3 runs (56 to 73 atoms): 19 to 497 s each on 16 vCPUs (AMD EPYC, Intel Xeon).", "r²SCAN+rVV10 single point on a slab in our DFT code, with a search for lower electronic states, 2 runs (56 to 73 atoms): 107 to 441 s each on 16 vCPUs (AMD EPYC, Intel Xeon).", "optB88-vdW single point on a slab in our DFT code, with a search for lower electronic states, 2 runs (56 to 73 atoms): 48 to 68 s each on 16 vCPUs (AMD EPYC, Intel Xeon).", "RPBE single point on a slab in our DFT code, with a search for lower electronic states, 2 runs (56 to 73 atoms): 29 to 96 s each on 16 vCPUs (AMD EPYC, Intel Xeon).", "searches for saddles and their ends with a learned potential, and not DFT (73 atoms): 18 s on one shared H100.", "rev-vdW-DF2 force constants of an adsorbate by finite differences in our DFT code, 3 runs (73 atoms): 397 to 522 s each on 16 vCPUs (AMD EPYC)."]}